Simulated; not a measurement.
{"material": "amorphous Ca₀.₇Y₀.₃O₀.₈₄N₀.₂₁ on GaN", "family": "amorphous insulators on GaN and silicon carbide", "design": {"channel": "GaN", "host": "Ca", "guest": "Y", "share": 0.3, "nitrogen": 0.2}, "what": "one cell of amorphous Ca₀.₇Y₀.₃O₀.₈₄N₀.₂₁", "formula": "Ca37Y16N12O43", "method": "Quenched from the melt with the learned potential PET-MAD, which also gave the vibrations, and relaxed with its cell in r²SCAN (our DFT code). The gap with vibrations is from one snapshot, so its difference from the gap at rest is noisy. A gap is at Γ. It passes over one filled level for every 20 anions, and up to as many empty ones that are spread over fewer than ten atoms. The optical permittivity is from r²SCAN in VASP.", "check_against_measurements": {"summary": "Barriers for holes were compared with 18 photoemission values from three groups, mostly of simple oxides on GaN. A change of insulator within one group's values was 0.63 eV off, against 1.03 eV for predicting no change, but among the metal oxides alone it was hardly better than predicting no change. Barriers for electrons failed the same check (1.6 eV off, no better than no change), and oxynitrides, the interface's own dipole and the other properties are unchecked.", "properties": {"barrier for holes": {"bar": "missed, with an error in a change of 0.63 eV, where 0.5 was allowed and predicting no change gives 1.03", "least_change_taken_as_resolved": "0.65 eV"}}, "failed": {"barrier for electrons": "an error in a change of 1.63 eV, against a bar of 0.50 and 1.60 for predicting no change"}}, "known_limit": "Against 12 measured cases on GaN and SiC, ten of this method's conduction edges were within about 0.8 eV, as often high as low. MgO's was about 3 eV too low, and that of an oxide of Al and Ti 1.5 eV too high. So a change in the barrier for electrons between insulators was no better than predicting none.", "caveats": ["By our own rule, a cell is partly crystallised if its cations' strongest Bragg peak is over half a perfect crystal's. Glassy ones have 0.15 to 0.4 of it, and some lie between.", "The hybrid's gaps of these glasses can miss those of real films by about 2 eV either way. Silica's is 9.9 eV against a measured 8.9 (Afanas'ev and Stesmans, 2000), and MgO's barriers on GaN are 2.3 eV for holes and 0.1 for electrons, against a measured 1.2 and 2.8 (Supardan and colleagues, 2019)."], "quench_ps": 13.8, "partly_crystallised": true, "gap_ev": {"r2scan": 1.702, "hse06": 2.384, "dielectric_dependent_pbe0": 3.102, "dielectric_dependent_pbe0_with_vibrations": 2.822}, "cations": {"Ca": {"anions_around": 4.919, "median_bond_angstrom": 2.359}, "Y": {"anions_around": 5.125, "median_bond_angstrom": 2.277}}, "largest_force_left_ev_angstrom": 0.039, "structure_from_learned_potential": {"lattice_angstrom": [[12.371, 0.0, 0.0], [0.0, 12.371, 0.0], [0.0, 0.0, 12.371]], "sites_fractional": [["N", 0.5562, 0.672, 0.2152], ["O", 0.6438, 0.4959, 0.387], ["Ca", 0.773, 0.9917, 0.0163], ["O", 0.3731, 0.1418, 0.5353], ["O", 0.4743, 0.0344, 0.283], ["Y", 0.4173, 0.5901, 0.1382], ["O", 0.5405, 0.2593, 0.2298], ["Y", 0.6468, 0.6683, 0.364], ["N", 0.4318, 0.1564, 0.0347], ["Ca", 0.3772, 0.31, 0.1489], ["O", 0.006, 0.4755, 0.6392], ["Ca", 0.5182, 0.7665, 0.6255], ["O", 0.8281, 0.0318, 0.4076], ["Ca", 0.4317, 0.0002, 0.6466], ["O", 0.4015, 0.475, 0.2807], ["Y", 0.4747, 0.1826, 0.3767], ["Y", 0.672, 0.7797, 0.131], ["Y", 0.7674, 0.1664, 0.3152], ["Ca", 0.2982, 0.6293, 0.6794], ["O", 0.5954, 0.8217, 0.8467], ["O", 0.7479, 0.7863, 0.2869], ["Y", 0.3522, 0.3955, 0.8924], ["Ca", 0.8807, 0.4823, 0.0067], ["Ca", 0.8877, 0.871, 0.3495], ["Ca", 0.2801, 0.1007, 0.9548], ["Ca", 0.0653, 0.6314, 0.554], ["N", 0.8621, 0.3066, 0.3867], ["Y", 0.647, 0.4187, 0.9526], ["Ca", 0.1803, 0.1403, 0.7018], ["O", 0.2418, 0.6198, 0.1737], ["Ca", 0.9656, 0.1254, 0.4851], ["Ca", 0.0905, 0.2622, 0.9735], ["Ca", 0.7043, 0.0623, 0.5463], ["Ca", 0.9336, 0.2928, 0.6906], ["Ca", 0.2348, 0.5306, 0.3329], ["O", 0.3443, 0.8259, 0.6448], ["O", 0.5595, 0.1309, 0.6957], ["O", 0.5087, 0.3993, 0.5612], ["O", 0.7458, 0.3969, 0.6474], ["Ca", 0.1572, 0.3747, 0.7075], ["N", 0.8434, 0.8887, 0.753], ["N", 0.0356, 0.8169, 0.4815], ["Ca", 0.3021, 0.0517, 0.2032], ["Ca", 0.4631, 0.8517, 0.3121], ["Y", 0.707, 0.3579, 0.481], ["Y", 0.5637, 0.1016, 0.1401], ["O", 0.396, 0.7249, 0.0059], ["Ca", 0.711, 0.238, 0.762], ["Ca", 0.2196, 0.1781, 0.4466], ["O", 0.7464, 0.414, 0.1159], ["Ca", 0.8405, 0.2366, 0.033], ["O", 0.9271, 0.6162, 0.892], ["N", 0.3147, 0.2562, 0.7824], ["Ca", 0.2511, 0.7926, 0.4926], ["O", 0.0101, 0.8662, 0.1908], ["O", 0.2912, 0.9434, 0.0561], ["O", 0.505, 0.7161, 0.452], ["O", 0.3765, 0.0029, 0.827], ["Ca", 0.0609, 0.9826, 0.0554], ["Ca", 0.0983, 0.6339, 0.8508], ["O", 0.2451, 0.6034, 0.5016], ["Y", 0.5908, 0.4772, 0.7066], ["O", 0.0987, 0.9789, 0.7313], ["N", 0.0943, 0.2463, 0.5654], ["Y", 0.4449, 0.2615, 0.6505], ["O", 0.2367, 0.371, 0.0285], ["Ca", 0.8987, 0.4272, 0.2396], ["Ca", 0.5975, 0.4296, 0.2208], ["N", 0.8135, 0.3474, 0.8799], ["Y", 0.5005, 0.158, 0.8696], ["Y", 0.2439, 0.7791, 0.0837], ["O", 0.7422, 0.1243, 0.1433], ["O", 0.9658, 0.5776, 0.1376], ["Ca", 0.1129, 0.9157, 0.3321], ["O", 0.0953, 0.4212, 0.3035], ["Ca", 0.4571, 0.5275, 0.4477], ["Ca", 0.0181, 0.3816, 0.467], ["O", 0.8373, 0.1418, 0.6603], ["Ca", 0.1062, 0.2353, 0.231], ["N", 0.6766, 0.563, 0.8505], ["Ca", 0.2307, 0.8697, 0.7954], ["O", 0.9292, 0.0784, 0.9801], ["O", 0.4813, 0.4586, 0.0391], ["N", 0.115, 0.7826, 0.9668], ["O", 0.6648, 0.0839, 0.8942], ["Ca", 0.1219, 0.4838, 0.1247], ["O", 0.8106, 0.8044, 0.0249], ["O", 0.059, 0.2271, 0.8012], ["Ca", 0.9399, 0.0624, 0.8009], ["O", 0.2861, 0.8698, 0.3243], ["O", 0.9873, 0.3393, 0.1001], ["O", 0.5961, 0.925, 0.6088], ["N", 0.6407, 0.1973, 0.4404], ["Y", 0.6753, 0.9531, 0.7646], ["O", 0.2419, 0.5096, 0.8041], ["N", 0.5388, 0.3423, 0.817], ["Ca", 0.5193, 0.6623, 0.8785], ["O", 0.1562, 0.1324, 0.0881], ["O", 0.1257, 0.7266, 0.6988], ["Ca", 0.845, 0.5005, 0.7658], ["O", 0.2992, 0.2178, 0.2896], ["Y", 0.9677, 0.7368, 0.0688], ["O", 0.5932, 0.9264, 0.094], ["Ca", 0.785, 0.735, 0.8582], ["O", 0.4725, 0.611, 0.7089], ["Y", 0.9988, 0.8542, 0.6594], ["Ca", 0.4595, 0.9029, 0.9678], ["O", 0.0919, 0.0926, 0.3499]]}, "structure_after_r2scan": {"lattice_angstrom": [[11.911, 0.307, 0.299], [0.307, 12.621, -0.025], [0.299, -0.025, 12.131]], "sites_fractional": [["N", 0.5863, 0.6256, 0.1446], ["O", 0.6725, 0.4799, 0.3591], ["Ca", 0.7946, 0.9845, 0.0042], ["O", 0.3734, 0.1523, 0.5462], ["O", 0.4531, 0.05, 0.2972], ["Y", 0.4158, 0.572, 0.1284], ["O", 0.5465, 0.2399, 0.2161], ["Y", 0.6822, 0.6427, 0.2868], ["N", 0.3945, 0.1331, 0.0381], ["Ca", 0.3692, 0.302, 0.1368], ["O", 0.0265, 0.4881, 0.6396], ["Ca", 0.5378, 0.7646, 0.5711], ["O", 0.8326, 0.0306, 0.4182], ["Ca", 0.4451, 0.0015, 0.6246], ["O", 0.423, 0.4583, 0.2759], ["Y", 0.4675, 0.1983, 0.3734], ["Y", 0.6295, 0.7833, 0.0807], ["Y", 0.7567, 0.1501, 0.3154], ["Ca", 0.3126, 0.6508, 0.6619], ["O", 0.5915, 0.8224, 0.8951], ["O", 0.6917, 0.8136, 0.2665], ["Y", 0.3669, 0.4122, 0.8805], ["Ca", 0.88, 0.5028, 0.0181], ["Ca", 0.8471, 0.8639, 0.3693], ["Ca", 0.2155, 0.0898, 0.9539], ["Ca", 0.0749, 0.6371, 0.5502], ["N", 0.8694, 0.2785, 0.3721], ["Y", 0.6562, 0.4248, 0.9439], ["Ca", 0.2137, 0.155, 0.6985], ["O", 0.2615, 0.6251, 0.234], ["Ca", 0.9627, 0.1368, 0.4909], ["Ca", 0.1168, 0.3069, 0.9819], ["Ca", 0.7156, 0.0635, 0.5682], ["Ca", 0.9752, 0.2849, 0.7248], ["Ca", 0.2509, 0.4495, 0.3572], ["O", 0.3636, 0.8331, 0.6049], ["O", 0.5767, 0.1181, 0.7095], ["O", 0.5271, 0.4037, 0.5535], ["O", 0.7717, 0.408, 0.6252], ["Ca", 0.202, 0.4133, 0.6552], ["N", 0.8371, 0.9077, 0.7826], ["N", 0.9905, 0.7974, 0.4912], ["Ca", 0.286, 0.0485, 0.2023], ["Ca", 0.4951, 0.877, 0.3006], ["Y", 0.71, 0.3495, 0.4736], ["Y", 0.557, 0.0884, 0.1207], ["O", 0.3781, 0.7236, 0.0137], ["Ca", 0.7254, 0.2463, 0.7596], ["Ca", 0.2199, 0.1645, 0.4473], ["O", 0.7541, 0.3917, 0.1028], ["Ca", 0.858, 0.2441, 0.037], ["O", 0.9331, 0.6074, 0.8767], ["N", 0.3323, 0.2748, 0.7762], ["Ca", 0.3125, 0.7122, 0.3852], ["O", 0.9904, 0.8725, 0.229], ["O", 0.222, 0.9421, 0.0577], ["O", 0.506, 0.7007, 0.4015], ["O", 0.354, 0.0133, 0.809], ["Ca", 0.038, 0.0242, 0.137], ["Ca", 0.1114, 0.6352, 0.8701], ["O", 0.2656, 0.567, 0.5056], ["Y", 0.6082, 0.489, 0.6938], ["O", 0.0997, 0.9893, 0.6818], ["N", 0.1053, 0.2622, 0.5664], ["Y", 0.4793, 0.2624, 0.6433], ["O", 0.2492, 0.4155, 0.0374], ["Ca", 0.8745, 0.4297, 0.2515], ["Ca", 0.5978, 0.4061, 0.2031], ["N", 0.8361, 0.3437, 0.872], ["Y", 0.4648, 0.1536, 0.8703], ["Y", 0.2259, 0.7744, 0.1231], ["O", 0.7476, 0.1015, 0.1434], ["O", 0.8563, 0.6041, 0.2017], ["Ca", 0.1029, 0.9023, 0.3695], ["O", 0.0694, 0.4424, 0.3257], ["Ca", 0.4852, 0.5238, 0.4312], ["Ca", 0.9881, 0.3903, 0.4883], ["O", 0.8633, 0.1529, 0.6615], ["Ca", 0.084, 0.2638, 0.2559], ["N", 0.6819, 0.5687, 0.8426], ["Ca", 0.2388, 0.8854, 0.735], ["O", 0.9463, 0.0693, 0.9902], ["O", 0.4845, 0.4299, 0.0331], ["N", 0.093, 0.6802, 0.0574], ["O", 0.6247, 0.0637, 0.933], ["Ca", 0.1234, 0.5222, 0.1501], ["O", 0.8031, 0.8054, 0.028], ["O", 0.0897, 0.193, 0.8359], ["Ca", 0.9593, 0.0628, 0.8058], ["O", 0.2789, 0.8586, 0.289], ["O", 0.9955, 0.3818, 0.1045], ["O", 0.6132, 0.9149, 0.6129], ["N", 0.6289, 0.1945, 0.4605], ["Y", 0.656, 0.9488, 0.7874], ["O", 0.2658, 0.5273, 0.7875], ["N", 0.5571, 0.3537, 0.8008], ["Ca", 0.514, 0.6718, 0.8662], ["O", 0.1413, 0.1724, 0.1061], ["O", 0.1301, 0.7413, 0.7097], ["Ca", 0.8655, 0.4988, 0.7569], ["O", 0.2848, 0.2649, 0.3117], ["Y", 0.9341, 0.7427, 0.1305], ["O", 0.5154, 0.9154, 0.1217], ["Ca", 0.7974, 0.7317, 0.8612], ["O", 0.496, 0.6327, 0.6833], ["Y", 0.9875, 0.8578, 0.6605], ["Ca", 0.4116, 0.9109, 0.9755], ["O", 0.1067, 0.0798, 0.3362]]}, "run_times": ["r²SCAN and HSE06 on the channel's crystal in our DFT code (4 atoms): 11 s on 16 vCPUs (Intel Xeon).", "melt, quench and vibrations of the glass with PET-MAD, 6 runs (108 atoms): 2,046 to 4,787 s each on 4 vCPUs (AMD EPYC).", "r²SCAN relaxation of the glass in our DFT code, 6 runs (108 atoms): 193 to 735 s each on 16 vCPUs (Intel Xeon).", "levels of the glass in our DFT code, once with HSE06 and twice with dielectric-dependent PBE0, 6 runs (108 atoms): 384 to 557 s each on 16 vCPUs (Intel Xeon).", "melt and quench of the insulator on the channel with PET-MAD, 10 runs (291 atoms): 634 to 2,072 s each on 16 vCPUs (AMD EPYC, Intel Xeon).", "r²SCAN relaxation of the stack in our DFT code, 10 runs (381 atoms): 616 to 2,050 s each on 16 vCPUs (AMD EPYC, Intel Xeon)."]}